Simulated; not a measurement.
{"formula": "HgCdS2", "space_group": "Pmn2_1", "property": "Pockels effect", "method": {"name": "r²SCAN perturbation theory for χ⁽²⁾, the Raman tensors and the Born charges, and r²SCAN+rVV10 finite displacements for the vibrations at Γ, in a clamped cell at 0 K and at low optical frequency", "program": "The DFT code, with our own scripts for combining those by Veithen, Gonze and Ghosez's formula", "known_error": "The error of these figures isn't known, since our tests against measurement counted no such run."}, "notes": ["The values leave out spin–orbit coupling.", "The remaining notes are on the crystal's structure and ground state.", "Without spin–orbit coupling, a narrow gap in r²SCAN+rVV10 of a compound of Sb, Te, Hg or Tl can be too wide as well as too narrow."], "caution": "Some of these results are doubtful; see the notes after them.", "values": {"largest_r_pm_per_V": null, "largest_n3r_pm_per_V": null, "largest_n3r_over_the_permittivity_along_the_field_pm_per_V": null}, "structure": {"cell": {"a": 4.162, "b": 7.18, "c": 6.78}, "sites": [["Hg", "2a", 0, 0.0849, 0], ["Cd", "2a", 0, 0.4174, 0.4981], ["S", "2a", 0, 0.0846, 0.6222], ["S", "2a", 0, 0.4207, 0.1242]], "relaxed_in": "r²SCAN+rVV10", "starting_structure": "a calculated one from the Alexandria database"}, "ground_state": {"method": "r²SCAN+rVV10", "program": "dft", "energy_above_hull_meV_per_atom": 25, "magnetic_order": "none"}, "notes_on_the_results": {"notes": ["This run failed a check, so its figures are only in these notes, as calculated, and aren't given as values. In r²SCAN+rVV10 the least direct gap is only 0.62 eV, which is too small for us to rely on a response of third order.", "The electrons' response keeps r²SCAN's own gap, which is about 0.7 eV on its k-mesh, though a mesh can miss the band edges. The cell is clamped, as above its acoustic resonances, so the part that a piezoelectric strain adds is left out.", "r in pm/V, with its electrons' and its ions' parts in brackets, and x, y and z along a, b and c: r₃₃ = +10.2 (+3.51, +6.72), r₁₃ = −4.17 (−1.53, −2.63), r₅₁ = −3.84 (−1.57, −2.27), r₄₂ = −2.93 (−1.43, −1.51), r₂₃ = −2.82 (−1.45, −1.37), and symmetry gives the rest.", "The largest coefficient for any polarisation of the light and direction of the field is 10.2 pm/V, for light polarised along c and a field along c. The clamped permittivity along that field is 14.1.", "Of that coefficient, taken as positive, the electrons give +3.51 pm/V and the ions +6.72. The ions' largest parts come from the vibrations at 194 cm⁻¹ (+3.84 pm/V, with its kinetic energy 85% on S) and 44 cm⁻¹ (+2.32 pm/V, with 52% on Cd, 36% on Hg and 11% on S).", "The electrons' refractive index n at low frequency is 2.690 for light polarised along a, 2.642 along b and 2.662 along c. A field E changes the refractive index n by −n³rE/2.", "The product n³r reaches 193 pm/V, for about the same light and field as r.", "The ratio of n³r to the clamped permittivity along the field reaches 13.7 pm/V, for about the same light and field as r."]}, "run_times": {"this_property": ["r²SCAN DFPT Raman tensors and χ⁽²⁾ with their ground state (8 atoms, 96 k-points, 637-point k-mesh for the density and further k-points of its own for the field's response): 4.5 min on 16 vCPUs (AMD EPYC).", "r²SCAN+rVV10 finite-difference Γ-point phonons with their ground state (8 atoms, 180 k-points): 73 s on 16 vCPUs (AMD EPYC).", "r²SCAN DFPT permittivity and Born charges with their ground state (8 atoms, 180 k-points, further k-points of its own for the field's response): 51 s on 16 vCPUs (AMD EPYC).", "Together these used 1.8 vCPU-hours."]}}